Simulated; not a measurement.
{"material": "amorphous SiO₂/largely crystalline HfO₂ with an oxide layer of 50% Mg and 50% Sc", "family": "dipole layers between amorphous silica and largely crystalline hafnia", "design": {"dopant": "Sc", "codopant": "Mg", "share": 50}, "added_cations_1e14_per_cm2": {"Mg": 3.63, "Sc": 3.63}, "method": "Learned potentials made this structure. NEP89 quenched the two films, and PET-MAD relaxed them, and then, with every mass set to 25 u, melted the middle of the stack at 5000 K, held it at 3200 K for 4.5 ps, cooled it to 1400 K in 9 ps and then to 100 K, and relaxed it. r²SCAN at 500 eV (PAW, Γ point, dipole correction) then relaxed it for up to 12 steps, towards 0.12 eV/Å. Atoms tagged 0 stayed where the potentials put them, and those tagged 2 moved as one body. The undoped stacks' and crystalline oxides' values were calculated beforehand in the DFT code, with the same PAW files. A threshold shift is the vacuum step of a blank, which is the same stack with a layer of HfO₂, less this stack's.", "check_against_measurements": "This method missed its check: for six elements, differences between mean shifts were 0.32 V off, where 0.25 was allowed and predicting no change gives 0.44. That supports a large change's direction, and not its size. The other quantities are unchecked. Measured with Sc alone, in other stacks: −0.05 V for a whole film of its oxide, with fixed charge taken out (Adachi et al., ECS Transactions 11(4), 157, 2007).", "limits": "There is no silicon channel, gate metal or fixed charge, and the layer was put at the interface by hand. The potentials have no explicit long-range electrostatics. PET-MAD's energies favour large dipoles more than r²SCAN's do, so it probably exaggerates differences between layers. The slab's free faces can set its gap. The melt's height is fixed by an assumed volume for each oxide, which the added thickness mostly repeats.", "note": "This is one small glass. Its step scatters from glass to glass by 0.6 to 1.2 V, depending on the layer, so only the mean of many is a prediction. A state's shares are as the DFT code divides it among the atoms, and another division would give other shares.", "zero_of_the_shifts": "The blank only adds HfO₂ to HfO₂, which should shift nothing, yet its vacuum step lies 0.26 ± 0.05 V from that of the stack with no layer, for an unknown cause. So the zero of these shifts is unsure by about that much, and those from the blank were mostly more negative than the measured ones.", "threshold_shift_of_all_cells_V": {"mean": -0.277, "standard_error": 0.072, "cells": 128, "mean_from_the_stack_with_no_layer": -0.012}, "r2SCAN": {"vacuum_step_hafnia_less_silica_eV": -0.886, "slab_gap_eV": 4.505, "highest_filled_state_shares": {"O": 0.95, "Si": 0.0, "Hf": 0.04, "Mg": 0.0, "Sc": 0.0}, "lowest_empty_state_shares": {"O": 0.39, "Si": 0.0, "Hf": 0.6, "Mg": 0.0, "Sc": 0.01}, "threshold_shift_V": -1.117, "largest_force_left_eV_per_angstrom": 0.101, "dopants": {"Mg": {"effective_coordination_number": 4.73, "oxygen_bond_angstrom": 2.072, "share_of_its_oxygens_on_Si": 0.44, "share_of_its_oxygens_on_Hf": 0.67}, "Sc": {"effective_coordination_number": 5.19, "oxygen_bond_angstrom": 2.105, "share_of_its_oxygens_on_Si": 0.47, "share_of_its_oxygens_on_Hf": 0.58}}, "Si_O_Si_bridges": 42, "oxygens_on_one_Si": 12, "O_O_bonds": 0}, "structure_from_the_learned_potentials": {"cell_angstrom": [10.5, 10.5, 29.0], "elements": "O O Si O Si Si Si O O O O Si O O O O O O O Si O Si O Si O Si Si O O Si O Si O O O O O Si O O Si O Si Si O O Si O O O O Si Si O O O Si O Si O O O O O O O O Si O Si Si O Hf O O Hf O Hf O O Hf O Hf O O O O O Hf Hf O O Hf O O O O Hf O O Hf O O O O O O O Hf Hf O O O O Hf O Hf O Hf Hf O O Hf Hf Hf O O Hf O O Hf O Hf O O O O Hf O Hf O O O O O Mg Mg O Sc Sc O O O O O Mg Sc O Mg O Sc O", "tags": "011100011011011010010101011011011011110001000101111110110001100010011101221111111222212112211211212112111122122121222221122211212222211122112121111111111111111111", "positions_angstrom": [[1.367, 3.552, 9.273], [0.987, 5.186, 11.247], [6.867, 4.872, 9.812], [2.853, 3.412, 11.685], [2.68, 0.043, 7.478], [1.785, 3.06, 7.777], [7.221, 2.867, 6.162], [4.486, 9.619, 12.957], [6.563, 8.3, 11.35], [1.906, 1.447, 7.71], [6.357, 0.331, 11.396], [3.74, 8.253, 12.506], [5.672, 4.278, 8.865], [8.766, 9.56, 11.222], [4.72, 6.95, 12.717], [3.459, 10.0, 8.824], [3.998, 3.982, 13.996], [0.466, 3.497, 6.852], [2.461, 7.602, 8.804], [2.691, 0.858, 15.457], [6.526, 1.433, 5.761], [1.176, 7.592, 14.366], [8.234, 2.994, 7.514], [7.25, 9.646, 10.807], [9.153, 5.465, 6.784], [6.256, 6.915, 12.072], [6.627, 0.147, 15.462], [6.089, 9.77, 6.995], [0.308, 10.494, 11.994], [5.405, 0.437, 12.69], [8.081, 5.749, 9.102], [10.322, 9.205, 11.079], [0.538, 2.538, 11.669], [5.876, 3.805, 6.375], [10.302, 1.404, 14.211], [2.36, 7.908, 13.249], [6.138, 5.837, 10.888], [1.439, 3.64, 10.919], [10.291, 7.312, 8.097], [7.688, 7.738, 7.572], [4.943, 3.433, 7.685], [6.547, 1.361, 16.506], [8.811, 6.591, 7.905], [9.366, 3.856, 6.632], [3.839, 0.305, 6.33], [3.571, 8.401, 10.928], [5.399, 0.698, 6.727], [2.574, 1.83, 14.095], [9.183, 4.988, 12.393], [7.097, 6.553, 13.38], [3.622, 6.73, 17.646], [10.46, 6.048, 12.132], [8.075, 3.638, 12.28], [5.242, 8.067, 8.785], [7.51, 3.72, 10.756], [1.324, 0.953, 16.362], [3.756, 8.474, 9.356], [8.5, 3.417, 5.242], [6.584, 8.789, 8.162], [4.587, 1.783, 12.474], [0.304, 6.313, 13.726], [1.533, 9.385, 7.181], [3.312, 3.668, 7.475], [7.314, 9.8, 9.211], [7.991, 9.761, 15.554], [0.505, 9.265, 9.574], [5.182, 1.82, 7.917], [10.222, 1.46, 12.59], [8.722, 2.144, 12.372], [3.462, 2.774, 13.065], [1.046, 8.33, 8.36], [10.368, 7.582, 11.53], [8.62, 9.654, 22.223], [5.122, 0.59, 23.751], [6.693, 6.702, 17.85], [3.724, 8.241, 16.128], [10.476, 6.79, 17.607], [5.19, 5.295, 18.236], [1.675, 9.372, 20.027], [5.223, 7.132, 15.4], [10.406, 3.153, 19.669], [10.367, 5.522, 21.942], [1.615, 4.403, 22.227], [3.37, 0.266, 21.939], [3.368, 5.514, 21.933], [5.44, 9.63, 16.042], [10.37, 0.271, 21.931], [10.331, 4.251, 17.972], [1.684, 5.721, 17.456], [6.87, 6.99, 23.324], [1.618, 0.588, 23.752], [7.099, 4.133, 18.053], [5.131, 0.244, 18.007], [1.615, 3.03, 23.702], [3.361, 4.217, 18.043], [9.306, 1.412, 16.956], [5.114, 3.032, 23.706], [8.72, 5.684, 17.643], [3.367, 2.988, 21.745], [8.593, 9.414, 20.091], [7.115, 2.962, 19.706], [8.617, 5.842, 23.758], [1.705, 6.89, 19.37], [1.595, 4.23, 20.183], [8.849, 4.12, 15.812], [2.021, 7.063, 15.691], [10.368, 8.245, 21.745], [6.868, 8.243, 21.741], [6.851, 7.984, 19.608], [10.369, 6.992, 23.33], [5.119, 5.84, 23.747], [5.089, 6.75, 19.776], [10.37, 2.995, 21.744], [8.643, 4.25, 20.171], [3.37, 6.987, 23.32], [3.369, 8.24, 21.737], [10.37, 1.738, 23.326], [6.87, 0.271, 21.934], [6.87, 1.736, 23.329], [3.131, 2.955, 19.619], [3.851, 1.232, 19.074], [8.62, 0.589, 23.751], [1.619, 9.654, 22.223], [3.369, 1.737, 23.33], [10.454, 8.068, 19.396], [5.174, 3.932, 19.929], [8.618, 8.284, 23.697], [3.398, 8.027, 19.58], [5.118, 8.282, 23.695], [8.621, 3.03, 23.699], [5.118, 4.399, 22.227], [6.87, 5.518, 21.936], [8.619, 4.406, 22.229], [3.447, 9.314, 17.885], [8.681, 6.943, 19.376], [1.626, 4.202, 16.09], [1.621, 8.282, 23.696], [5.12, 9.653, 22.223], [1.369, 1.911, 19.137], [8.506, 0.229, 18.448], [1.621, 5.841, 23.753], [8.904, 1.758, 19.681], [6.864, 2.992, 21.748], [3.876, 1.517, 16.353], [6.367, 0.616, 13.963], [3.559, 3.518, 16.028], [1.695, 0.144, 18.395], [7.111, 3.966, 13.554], [5.487, 5.333, 14.347], [10.086, 10.412, 15.644], [6.601, 1.168, 19.034], [5.397, 4.479, 16.178], [2.885, 9.786, 15.16], [10.272, 9.615, 18.027], [6.978, 9.286, 18.023], [8.619, 5.535, 14.354], [6.951, 7.962, 16.229], [8.377, 6.675, 15.929], [7.083, 3.245, 16.206], [0.207, 8.789, 14.705], [10.456, 2.975, 16.194], [5.143, 9.36, 19.955]]}, "structure_after_r2SCAN": {"cell_angstrom": [10.5, 10.5, 29.0], "elements": "O O Si O Si Si Si O O O O Si O O O O O O O Si O Si O Si O Si Si O O Si O Si O O O O O Si O O Si O Si Si O O Si O O O O Si Si O O O Si O Si O O O O O O O O Si O Si Si O Hf O O Hf O Hf O O Hf O Hf O O O O O Hf Hf O O Hf O O O O Hf O O Hf O O O O O O O Hf Hf O O O O Hf O Hf O Hf Hf O O Hf Hf Hf O O Hf O O Hf O Hf O O O O Hf O Hf O O O O O Mg Mg O Sc Sc O O O O O Mg Sc O Mg O Sc O", "tags": "011100011011011010010101011011011011110001000101111110110001100010011101221111111222212112211211212112111122122121222221122211212222211122112121111111111111111111", "positions_angstrom": [[1.367, 3.552, 9.273], [1.174, 5.311, 11.173], [6.855, 4.907, 9.827], [3.054, 3.587, 11.59], [2.68, 0.043, 7.478], [1.785, 3.06, 7.777], [7.221, 2.867, 6.162], [4.633, 9.834, 12.794], [6.644, 8.411, 11.325], [1.906, 1.447, 7.71], [6.539, 0.492, 11.298], [3.909, 8.424, 12.475], [5.672, 4.278, 8.865], [8.863, 9.634, 11.229], [4.889, 7.136, 12.752], [3.459, 10.0, 8.824], [4.281, 4.156, 13.891], [0.466, 3.497, 6.852], [2.461, 7.602, 8.804], [3.044, 1.02, 15.321], [6.526, 1.433, 5.761], [1.44, 7.686, 14.348], [8.234, 2.994, 7.514], [7.36, 9.734, 10.791], [9.153, 5.465, 6.784], [6.369, 7.012, 12.008], [6.968, 0.33, 15.317], [6.089, 9.77, 6.995], [0.434, 10.591, 11.948], [5.593, 0.63, 12.585], [8.081, 5.749, 9.102], [10.412, 9.278, 11.098], [0.763, 2.656, 11.692], [5.876, 3.805, 6.375], [10.568, 1.546, 14.16], [2.522, 8.094, 13.188], [6.115, 5.939, 10.833], [1.603, 3.754, 10.889], [10.291, 7.312, 8.097], [7.688, 7.738, 7.572], [4.943, 3.433, 7.685], [6.928, 1.552, 16.347], [8.811, 6.591, 7.905], [9.366, 3.856, 6.632], [3.839, 0.305, 6.33], [3.632, 8.422, 10.914], [5.399, 0.698, 6.727], [2.851, 1.98, 13.961], [9.403, 5.068, 12.342], [7.316, 6.603, 13.221], [4.042, 6.914, 17.543], [10.672, 6.142, 12.111], [8.268, 3.74, 12.287], [5.242, 8.067, 8.785], [7.542, 3.832, 10.832], [1.694, 1.126, 16.238], [3.756, 8.474, 9.356], [8.5, 3.417, 5.242], [6.584, 8.789, 8.162], [4.849, 2.012, 12.34], [0.58, 6.391, 13.693], [1.533, 9.385, 7.181], [3.312, 3.668, 7.475], [7.314, 9.8, 9.211], [8.337, 9.953, 15.338], [0.505, 9.265, 9.574], [5.182, 1.82, 7.917], [10.422, 1.573, 12.558], [8.927, 2.252, 12.311], [3.712, 2.967, 12.959], [1.046, 8.33, 8.36], [10.487, 7.674, 11.561], [9.111, 9.877, 22.061], [5.613, 0.812, 23.588], [7.144, 6.897, 17.739], [4.107, 8.411, 16.028], [10.911, 6.972, 17.483], [5.635, 5.5, 18.11], [2.135, 9.592, 19.871], [5.632, 7.311, 15.331], [10.878, 3.358, 19.516], [10.858, 5.744, 21.78], [2.106, 4.625, 22.065], [3.861, 0.489, 21.777], [3.859, 5.736, 21.77], [5.823, 9.799, 15.948], [10.861, 0.494, 21.769], [10.771, 4.442, 17.82], [2.099, 5.864, 17.356], [7.36, 7.212, 23.162], [2.108, 0.811, 23.59], [7.547, 4.328, 17.884], [5.592, 0.405, 17.903], [2.106, 3.253, 23.539], [3.82, 4.403, 17.908], [9.693, 1.604, 16.859], [5.605, 3.254, 23.543], [9.155, 5.873, 17.532], [3.858, 3.21, 21.583], [9.085, 9.613, 19.95], [7.59, 3.183, 19.546], [9.107, 6.064, 23.596], [2.14, 7.103, 19.256], [2.063, 4.449, 20.007], [9.282, 4.285, 15.675], [2.4, 7.189, 15.597], [10.859, 8.467, 21.582], [7.359, 8.466, 21.579], [7.307, 8.182, 19.463], [10.86, 7.214, 23.168], [5.61, 6.063, 23.584], [5.542, 6.965, 19.652], [10.861, 3.218, 21.582], [9.12, 4.476, 19.994], [3.86, 7.209, 23.158], [3.86, 8.462, 21.574], [10.861, 1.961, 23.163], [7.361, 0.493, 21.772], [7.36, 1.959, 23.167], [3.597, 3.157, 19.479], [4.327, 1.454, 18.91], [9.111, 0.811, 23.589], [2.11, 9.876, 22.061], [3.86, 1.959, 23.167], [10.901, 8.279, 19.25], [5.65, 4.154, 19.782], [9.109, 8.506, 23.535], [3.835, 8.215, 19.44], [5.609, 8.504, 23.532], [9.112, 3.253, 23.537], [5.609, 4.621, 22.064], [7.36, 5.74, 21.773], [9.11, 4.628, 22.067], [3.874, 9.501, 17.759], [9.133, 7.152, 19.246], [2.056, 4.36, 15.988], [2.112, 8.504, 23.534], [5.611, 9.875, 22.061], [1.839, 2.12, 18.977], [8.948, 0.45, 18.362], [2.112, 6.063, 23.591], [9.366, 1.974, 19.581], [7.355, 3.214, 21.586], [4.247, 1.684, 16.177], [6.577, 0.763, 13.838], [3.962, 3.663, 15.943], [2.144, 0.348, 18.238], [7.395, 4.052, 13.63], [5.774, 5.482, 14.288], [10.437, 10.553, 15.598], [7.07, 1.388, 18.879], [5.783, 4.647, 16.077], [3.24, 9.941, 15.057], [10.706, 9.809, 17.859], [7.462, 9.482, 17.875], [8.913, 5.665, 14.28], [7.363, 8.159, 16.106], [8.767, 6.844, 15.802], [7.495, 3.424, 16.006], [0.472, 8.867, 14.718], [10.873, 3.136, 16.049], [5.618, 9.584, 19.778]]}, "run_times": ["melt and quench of 2 cells with the learned potential PET-MAD, 64 runs (162 atoms): 2,001 to 4,975 s each on 4 vCPUs (AMD EPYC, Intel Xeon).", "r²SCAN relaxation, 128 runs (162 atoms): 108 to 693 s each on 16 vCPUs (AMD EPYC, Intel Xeon).", "HSE06 single point, 4 runs (162 atoms): 415 to 692 s each on 16 vCPUs (AMD EPYC)."]}